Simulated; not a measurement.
{"step": "Ni(CH3C(O)CHC(CH2)O)(acac)* → Ni(acac)* + CH3C(O)CHC(CH2)O*", "abbreviations": {"acac": "acetylacetonate, C5H7O2"}, "face": "NiSi₂(111)", "about": "Part of a network of reactions for the thermal atomic layer deposition of NiSi2 on itself. The slab was cut from the crystal at rev-vdW-DF2's lattice (a = 5.437 Å), and is 10.9 Å thick, with its lowest 50% of atoms held and Si outermost. In rev-vdW-DF2 it had the lowest surface energy of 18 endings of 9 low-index faces that aren't polar, each in its smallest cell, at chemical potentials midway between those of the film's equilibria with its two neighbouring solids. In rev-vdW-DF2's tests of this slab with Cl, CO and an adatom, a finer k-mesh than the energies' moved an energy of adsorption by up to 0.02 eV (2.5%), a wider cell (where the site was the same) by 0.009 eV (1.1%), and more held layers by 0.01 eV (1.2%), where the percentages are of those energies' mean size.", "method": "Plane-wave PAW DFT in our DFT code. rev-vdW-DF2 made the structures and vibrations, from starts that learned potentials proposed, and r²SCAN+rVV10, optB88-vdW and RPBE are single points on those structures. optB88-vdW is close kin to rev-vdW-DF2, so their agreement shows little, and RPBE has no dispersion, so it binds large fragments too weakly. A star marks what is adsorbed. Each fragment is alone in its cell on a clean face, where a film that grows is crowded and rough. Energies are electronic, with no zero-point energy unless they say so. The slab is Ni48Si96, with its lowest 72 atoms held, in a cell of 1.54 nm² by 30 Å, with a dipole correction. Its k-mesh is 2×2 shifted for structures and 2×2 shifted for energies, which are extrapolated from a Gaussian smearing of 0.2 eV. Each energy had a search for lower electronic states. rev-vdW-DF2's also tested for a magnet, and the other methods have spin only where it found one. Wavenumbers are with the slab held still, so by the reduced mass the stretch of a bond to one of its atoms is too low, by up to about half where that atom is much the lighter. Reactants and products are each at their lowest found, and apart, from runs that aren't among those timed here. Atoms count as bonded within 1.22 times the sum of their covalent radii plus 0.1 Å, and hollows of different stacking aren't told apart.", "search": "The learned potential PET-MAD began 32 scans, and refined the lowest, which it also tried at 24 other places. Another learned potential climbed from 32 copies of the lowest tops. A second search began from a low pose of Ni(CH3C(O)CHC(CH2)O)(acac)* that DFT had relaxed. DFT tried 3 of the lowest paths, and a lower one may exist. Moves between sites and conformers are taken to be faster than the step. One calculator jumped between all these structures, which is the likely cause of any warning on its trajectory's energy.", "known_errors": ["Against 15 barriers of small molecules on Ru, Rh, Ir and NiAl, derived from measurements (three are those of functionals that match molecular beams, one of them RPBE), the mean absolute error was 0.41 eV (46% of the mean size) in rev-vdW-DF2, 0.50 (55%) in r²SCAN+rVV10, 0.35 (39%) in optB88-vdW and 0.16 (18%) in RPBE. On average rev-vdW-DF2 put the 7 from the gas 0.56 eV (77%) too low, the 5 splittings on the surface 0.29 eV (31%) too low and the 3 recombinations 0.28 eV (22%) too high. In rev-vdW-DF2, 29 differences between them of over 0.2 eV (0.87 on average) were 58% off, and 86% had the right sign. So rev-vdW-DF2 missed our pass mark (0.2 eV and 25%, with differences under 50% off and 85% right in sign). RPBE met it. Trends between faces are barely tested. No measured case had a halogen, a precursor or a large ligand, or was on Mo or a silicide.", "In all 26 whole reactions that were checked against tabulated enthalpies (of metal halides, carbonyls and RuO₄), all four methods put the way from the gaseous precursor to the film too far uphill, by a mean 1.6 to 1.9 eV a molecule (47% to 57% of the mean size). Their spread doesn't show this error, and how it's shared among the steps is unknown.", "A random 162 steps were searched again on PET-MAD alone, about three times as hard and from another seed. In rev-vdW-DF2 its top was over 0.1 eV lower (about 14% of a typical barrier) in 24, and that much higher in 11. Only 10 of the lower ones were converged saddles that lead to the products, and those were at most 0.5 eV lower.", "As a test of the program alone, VASP made r²SCAN+rVV10 single points on the same structures for 1099 steps of smaller fragments without spin. Its barriers differed from our DFT code's by a mean 0.004 eV (0.6% of their mean size), and by at most 0.03."], "outcome": "The top is a saddle that was converged on DFT's forces, with a negative curvature along its mode. DFT relaxations from its two sides gave the structures before and after it. Those could stop at 0.05 eV/Å, so either may be a shelf and no true minimum.", "top_above_the_reactants_eV": {"rev-vdW-DF2": 0.5, "r²SCAN+rVV10": 0.57, "optB88-vdW": 0.51, "RPBE": 0.02, "range": "0.55 eV, 138% of their mean size (0.07 eV without RPBE)"}, "reaction_energy_eV": {"rev-vdW-DF2": -0.68, "r²SCAN+rVV10": -0.58, "optB88-vdW": -0.63, "RPBE": -0.88, "range": "0.30 eV, 43% of their mean size (0.10 eV without RPBE)", "signs": "agree"}, "rates": {"about": "By transition-state theory, at kT/h over the highest in free energy of the top and the two sides, with no tunnelling, diffusion or count of equivalent paths. Where two fragments meet, a constant is per site, and is to be multiplied by both coverages. The adsorbate's atoms vibrate harmonically on a rigid slab, with imaginary modes and those under 50 cm⁻¹ raised to that, which understates the entropy of what is loosely bound.", "°C": [200, 300, 400], "forward": {"rev-vdW-DF2_zero_point_change_to_the_top_eV": -0.02, "rev-vdW-DF2_prefactor_over_the_top_at_300_°C_per_s": "7.0e+13", "log10_rate_constant_per_s": {"rev-vdW-DF2": [8.7, 9.6, 10.3], "r²SCAN+rVV10": [7.9, 9.0, 9.8], "optB88-vdW": [8.6, 9.5, 10.2], "RPBE": [13.0, 13.1, 13.1], "range": [5.1, 4.1, 3.3], "range_without_RPBE": [0.8, 0.6, 0.5]}}, "backward": {"rev-vdW-DF2_zero_point_change_to_the_top_eV": 0.0, "rev-vdW-DF2_prefactor_over_the_top_at_300_°C_per_s": "8.2e+13", "log10_rate_constant_per_s": {"rev-vdW-DF2": [1.3, 3.6, 5.1], "r²SCAN+rVV10": [1.7, 3.8, 5.4], "optB88-vdW": [1.7, 3.9, 5.4], "RPBE": [3.5, 5.2, 6.5], "range": [2.2, 1.6, 1.4], "range_without_RPBE": [0.4, 0.3, 0.3]}}}, "in_rev-vdW-DF2": {"apart": {"Ni(CH3C(O)CHC(CH2)O)(acac)*": "Ni to 1 Si; C to 1 Si; O to 1 Si (×2)", "Ni(acac)*": "Ni to 3 Ni and 4 Si; C to 1 Si; O to 1 Si (×2)", "CH3C(O)CHC(CH2)O*": "O to 1 Si (×2)"}, "along_the_path": {"before": {"eV_against_the_top_on_the_structures_mesh": -0.17, "parting_Ni1–O6_Å": 2.13, "bonded": "Ni to 1 Ni and 2 Si; C to 1 Si; O to 1 Si (×2)"}, "top": {"eV_against_the_top_on_the_structures_mesh": 0.0, "parting_Ni1–O6_Å": 3.16, "bonded": "Ni to 1 Ni and 3 Si; C to 1 Si; O to 1 Si (×2)"}, "after": {"eV_against_the_top_on_the_structures_mesh": -0.99, "parting_Ni1–O6_Å": 3.29, "bonded": "Ni to 3 Ni and 4 Si; C to 1 Si; O to 1 Si (×3)"}}, "at_the_top": {"bonds_to_the_slab_Å": {"Ni1–Si(s)": [2.24, 2.27, 2.85], "Ni1–Ni(s)": [2.44], "C2–Si(s)": [1.94], "O14–Si(s)": [1.7], "O20–Si(s)": [1.73]}, "own_bonds_Å": {"C2–C5": 1.5, "C5–O6": 1.24, "C5–C7": 1.48, "C7–C9": 1.35, "C9–C10": 1.49, "C9–O14": 1.36, "C15–C19": 1.49, "C19–O20": 1.33, "C19–C21": 1.38, "C21–C23": 1.43, "C23–C24": 1.5, "Ni1–O28": 1.85, "C23–O28": 1.27}, "bader_charge_e": -2.17, "bader_charges_e": {"Ni1": 0.17, "C2": -0.61, "C5": 0.92, "O6": -1.12, "C7": -0.05, "C9": 0.55, "C10": 0.03, "O14": -1.36, "C15": 0.01, "C19": 0.61, "O20": -1.35, "C21": -0.03, "C23": 0.83, "C24": 0.01, "O28": -1.12}, "work_function_eV": {"clean": 4.74, "with_it": 3.96}, "d_band_centre_of_the_bonded_atoms_when_clean_eV": -2.66, "largest_move_of_a_slab_atom_Å": 0.11, "wavenumbers_cm-1": "42i 27 60 61 64 68 80 84 109 120 136 139 142 157 160 171 185 187 208 211 271 318 339 361 393 437 464 477 496 502 521 564 608 618 646 690 749 766 799 901 915 922 928 994 998 1000 1008 1013 1017 1022 1037 1138 1179 1183 1225 1311 1335 1340 1353 1354 1379 1406 1407 1412 1420 1421 1429 1493 1559 1576 1616 2899 2912 2940 2950 2973 2979 3010 3018 3035 3040 3051 3071 3100", "structure_Å": "Ni1 0.00 0.00 1.25; C2 1.80 -4.93 1.97; H3 2.85 -4.68 2.19; H4 1.56 -5.95 2.31; C5 0.85 -3.89 2.49; O6 1.15 -2.69 2.45; C7 -0.44 -4.37 3.00; H8 -0.43 -5.24 3.65; C9 -1.65 -3.83 2.69; C10 -2.94 -4.26 3.30; H11 -3.46 -3.38 3.71; H12 -2.79 -5.00 4.09; H13 -3.61 -4.67 2.52; O14 -1.77 -2.85 1.75; C15 3.53 3.13 2.84; H16 4.21 2.81 2.02; H17 4.06 3.01 3.79; H18 3.29 4.19 2.66; C19 2.28 2.31 2.80; O20 1.45 2.50 1.77; C21 1.99 1.42 3.81; H22 2.69 1.40 4.64; C23 0.86 0.55 3.93; C24 0.74 -0.30 5.17; H25 1.30 0.11 6.02; H26 -0.32 -0.44 5.42; H27 1.15 -1.30 4.92; O28 -0.04 0.39 3.06; Si(s) 0.53 0.83 -1.42; Ni(s) -0.60 -1.11 -0.84; Si(s) -1.69 0.82 0.02; Si(s) 1.60 -1.11 0.08; Si(s) 1.65 -4.93 0.03; Si(s) -1.68 -2.98 0.07; Si(s) 1.63 2.75 0.07"}}, "notes": ["Whatever has over nine atoms other than H is in a wider cell than the rest. Each energy is taken against its own cell's clean slab."], "run_times": ["a search for a fragment's poses with the learned potential PET-MAD (172 atoms): 866 s on 16 vCPUs (AMD EPYC).", "a search for a step's saddles with the learned potential PET-MAD, 2 runs (172 atoms): 2,661 to 4,264 s each on 16 vCPUs (AMD EPYC, Intel Xeon).", "rev-vdW-DF2 search for a saddle and its ends in our DFT code, with the learned potential PET-MAD choosing the steps, 2 runs (172 atoms): 1,833 to 2,897 s each on 16 vCPUs (AMD EPYC, Intel Xeon).", "rev-vdW-DF2 relaxation of a slab in our DFT code (144 atoms): 56 s on 16 vCPUs (AMD EPYC).", "rev-vdW-DF2 single point on a slab in our DFT code, with a search for lower electronic states, 3 runs (144 to 172 atoms): 43 to 505 s each on 16 vCPUs (AMD EPYC).", "r²SCAN+rVV10 single point on a slab in our DFT code, with a search for lower electronic states, 2 runs (144 to 172 atoms): 229 to 605 s each on 16 vCPUs (AMD EPYC, Intel Xeon).", "optB88-vdW single point on a slab in our DFT code, with a search for lower electronic states, 2 runs (144 to 172 atoms): 49 to 98 s each on 16 vCPUs (AMD EPYC, Intel Xeon).", "RPBE single point on a slab in our DFT code, with a search for lower electronic states, 2 runs (144 to 172 atoms): 35 to 73 s each on 16 vCPUs (AMD EPYC).", "searches for saddles and their ends with a learned potential, and not DFT (172 atoms): 33 s on one shared H100.", "rev-vdW-DF2 force constants of an adsorbate by finite differences in our DFT code, 5 runs (172 atoms): 1,611 to 2,438 s each on 16 vCPUs (AMD EPYC, Intel Xeon)."]}